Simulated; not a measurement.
{"formula": "BaMg2Sb2", "space_group": "P-3m1", "property": "point defect", "of": {"defect": "Li on Mg's site"}, "method": {"name": "r²SCAN+rVV10 supercell at one k-point, searched from several starting structures in PBEsol, corrected for its size, and set against HSE06's band edges", "program": "VASP 6.6.1, with our DFT code for the band edges and the permittivity, and pydefect 0.10.1 for the correction", "known_error": "Twenty-four acceptors' levels were 0.26 eV from measured ones on average, and mostly too deep; formation energies were 0.5 eV off for Schottky and Frenkel pairs, nearly all in halides, and a like calculation of neutral oxygen vacancies was 0.8 eV off."}, "notes": ["Charges from +1 to −1 were calculated, in a supercell of 50 atoms whose images lie 11.6 Å apart. There, at one mean-value k-point, away from Γ, VASP relaxed eight defect structures with PBEsol, and then, with r²SCAN+rVV10, the best at each charge that the defect held. A relaxation stops, often at its first step in the second functional, once it is predicted to gain under 4 meV more in the first or 8 meV in the second, and that gain is counted. One that runs out of steps may have up to 50 meV left. The size correction (after Kumagai and Oba) uses a static permittivity of 13.7 to 15.5 by axis.", "Only the nearest neighbours are listed, so longer bonds may be left out.", "The remaining notes are on the crystal's structure and ground state.", "Without spin–orbit coupling, a narrow gap in r²SCAN+rVV10 of a compound of Sb, Te, Hg or Tl can be too wide as well as too narrow.", "With spin–orbit coupling a gap in r²SCAN+rVV10 is usually too narrow, so it needn't be nearer the real one than the gap without."], "caution": "The crystal's structure or ground state is in some doubt; see the notes after the results.", "values": {"host_band_gap_eV": 1.36, "stable_charges": [0, -1], "transition_levels": [{"charges": "0/-1", "above_valence_band_eV": 0.03, "below_conduction_band_eV": 1.33, "kind": "shallow acceptor"}], "formation_energy_with_fermi_level_at_valence_band_top_eV": {"0": 0.89, "-1": 0.92}, "formation_energy_with_fermi_level_in_mid_gap_eV": 0.24, "growth_for_these_energies": {"favours_the_defect": "most", "chemical_potentials_from_elements_at_0_K_eV": {"Li": -0.79, "Mg": -0.71}, "in_equilibrium_with": ["solid Li₃Ba₂MgSb₄ from Alexandria"]}}, "structure": {"cell": {"a": 4.773, "c": 8.145}, "sites": [["Ba", "1a", 0, 0, 0], ["Mg", "2d", "1/3", "2/3", 0.3764], ["Sb", "2d", "1/3", "2/3", 0.7316]], "relaxed_in": "r²SCAN+rVV10", "starting_structure": "a measured one from the Crystallography Open Database"}, "ground_state": {"method": "r²SCAN+rVV10", "program": "our DFT code", "energy_above_hull_meV_per_atom": 0, "magnetic_order": "none"}, "notes_on_the_results": {"notes": ["Aligned by the mean electrostatic potential, HSE06's valence-band top lies 0.17 eV below r²SCAN+rVV10's, and its conduction-band bottom 0.09 eV above r²SCAN+rVV10's, whose gap is 1.10 eV with the supercell's settings. These values leave out spin–orbit coupling, which narrows the ground state's gap by 0.21 eV. Unless it is said below, a deep level stays put while those edges move, so its depth changes by that edge's shift.", "The level (0/−1) is shallow: no deeper state of its hole was found by a search that began in PBEsol, and a hydrogen-like model with a calculated band mass of 0.44 free-electron masses binds it by roughly 0.029 eV.", "At a charge of −1, it has 4 Sb at 2.89 to 2.92 Å and 3 Mg at 3.34 Å, where Mg had 4 Sb at 2.89 Å and 3 Mg at 3.41 Å.", "With the Fermi level less than 0.45 eV below the conduction-band bottom its energy is below zero, so it would form until it had pushed the Fermi level back.", "The remaining notes are on the crystal's structure and ground state.", "Learned potentials relaxed some other structures of this formula and put them higher, and DFT didn't calculate them, so one may still be lower."]}, "run_times": {"this_property": ["Our DFT code, r²SCAN single point, 2 runs (5 atoms): 6 s (75 k-points) and 9 s (288 k-points) on 4 vCPUs.", "Our DFT code, r²SCAN single point with band energies, 3 runs (5 atoms, 75 k-points): from 7 s (bands at 18 k-points) to 12 s (bands at 68 k-points) on 4 vCPUs (AMD EPYC), summing to 30 s.", "Our DFT code, HSE06 single point with band energies (5 atoms, 144 k-points, bands at 2 k-points): 50 s on 16 vCPUs (AMD EPYC).", "Our DFT code, r²SCAN single point with band energies (5 atoms, 144 k-points, bands at 4 k-points): 7 s on 4 vCPUs (AMD EPYC).", "Our DFT code, r²SCAN DFPT Γ-point phonons, permittivity and Born charges with their ground state (5 atoms, 144 k-points, 405-point k-mesh for the density and further k-points of its own for the field's response): 33 s on 16 vCPUs (AMD EPYC).", "pydefect, finite-size charge corrections, 7 runs: 2 s each on 4 vCPUs, summing to 14 s.", "Its runs, timed or not, include those on the perfect crystal, and any on an element, but not those behind its hull of competing phases."]}}